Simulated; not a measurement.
{"formula": "Ba4Ir3TaO12", "space_group": "R-3m", "property": "refractive index and optical absorption", "method": {"name": "r²SCAN by independent particles, moved to HSE06's gap, without excitons, local fields, phonons or spin–orbit coupling", "program": "dft", "known_error": "In our tests on 54 crystals with direct gaps over 1.2 eV, it missed the refractive index measured below the gap by 3% on average, while Abbe numbers were about a quarter too high, and absorption near the edge was often only half the measured."}, "notes": ["The onsets share the error of HSE06's gap. We have no test on such crystals, and in our tests on nine compounds of Pd, Pt or Ir without moments, none an oxide, fluoride or chloride, HSE06 missed the measured gap by 0.3 eV on average, either way.", "Coordinates of k are in the reciprocal axes of the conventional cell."], "caution": "Some of these results are doubtful; see the notes after them.", "structure": {"cell": {"a": 5.784, "c": 28.613}, "sites": [["Ba", "6c", 0, 0, 0.2145], ["Ba", "6c", 0, 0, 0.3706], ["Ir", "3a", 0, 0, 0], ["Ir", "6c", 0, 0, 0.0877], ["Ta", "3b", 0, 0, 0.5], ["O", "18h", 0.1598, 0.8402, 0.9563], ["O", "18h", 0.1632, 0.8368, 0.5394]], "relaxed_in": "r²SCAN", "starting_structure": "a guess, made by putting other elements into another crystal's structure, and relaxing or resizing it with learned potentials"}, "values": {"refractive_index_at_long_wavelengths": 2.56, "electronic_permittivity": 6.69, "refractive_index_at_589_nm": 3.04, "refractive_index_at_589_nm_by_polarisation": {"across c": 2.29, "along c": 4.55}, "birefringence_at_long_wavelengths": 0.835, "birefringence_at_589_nm": 2.268, "abbe_number": null, "onset_of_direct_absorption_at_1_per_μm_eV": 1.71, "onset_above_band_gap_eV": 0.42, "onset_of_direct_absorption_at_10_per_μm_eV": 2.02, "direct_absorption_at_589_nm_per_μm": 29, "efficiency_of_an_ideal_solar_cell_0.5_μm_thick_by_direct_absorption_percent": 19.4}, "ground_state": {"method": "r²SCAN", "program": "dft", "energy_above_hull_meV_per_atom": 0, "magnetic_order": "none"}, "notes_on_the_results": {"notes": ["Every transition is moved up by 0.92 eV, which makes the least direct gap 1.67 eV, as in HSE06. The band gap in HSE06 is 1.29 eV, and without phonons nothing is absorbed between the two.", "The transition across r²SCAN's least direct gap, at the zone-boundary point k = (0, 0.5, 1), is forbidden or nearly so: its Kane energy 2|p|²/m is under 0.01 eV. No transition at that point up to 3.0 eV higher has a mean Kane energy of 1 eV.", "The polarisations' onsets lie close together: their spread, from where one reaches 1 per μm to where all do, is 0.01 eV.", "Up to 9 eV, the mean ε₂, smoothed, has peaks of 7.7 at 2.1 eV, 3.6 at 4.9 eV, 3.2 at 5.4 eV and 8.5 at 7.4 eV.", "Light of 589 nm lies above the direct gap, so the index there is the real part of a complex one, which we haven't tested and which can change fast with the wavelength. The mean index doesn't rise from 656 nm to 486, where it is 3.08 and 2.30, so it has no Abbe number.", "The mean indices, the absorption, its onsets and the efficiency are from n and k averaged over the three principal polarisations, whose permittivities are the eigenvalues of the complex tensor. The electronic permittivity is the mean of those eigenvalues in the static limit, and so needn't be the mean index squared. At 589 nm the three polarisations have indices of 2.29, 2.29 and 4.55, and coefficients 4πk/λ of 2.9, 2.9 and 82 per μm. Where the polarisations differ much, a real film or powder can be far from their mean, depending on its grains' size and orientation.", "Sunlight (AM1.5G) offers 36.0 mA/cm² above the band gap of 1.29 eV, of which a film 500 nm thick on a mirror, with no reflection at its front, absorbs 21.4 by direct transitions. With only the radiative loss of a perfect absorber with that gap, a film's efficiency would be 19.4%. With so indirect a gap a real film also absorbs with a phonon's help, as silicon does, and could be far more efficient. That is as uncertain as the absorption near the edge.", "At photon energies where a polarisation has a negative ε₁ and an ε₂ under 0.05, it reflects light and hardly absorbs it, so its k counts as zero in the absorption, the onsets and the efficiency.", "The shift exceeds the gap that it corrects, so the strength of the absorption near the edge is uncertain. If p, d or f levels of Ir form a band edge, spin–orbit coupling mixes them, which can brighten a weak or forbidden transition, though not one that parity forbids.", "Spin–orbit coupling, which is left out, narrows the least direct gap by 0.23 eV, and may move the onsets by as much.", "The remaining notes are on the crystal's structure and ground state.", "In r²SCAN, a gap as narrow as this crystal's is often half the real one, or less."]}, "run_times": {"this_property": ["HSE06 single point with band energies (20 atoms, 64 k-points, bands at 2 k-points): 41 s on 16 vCPUs (AMD EPYC).", "r²SCAN single point with independent-particle optics, 2 runs (20 atoms, 108 k-points): 26 s (1 k-point for the optics, 66 empty bands) and 27 min (100 empty bands) on 4 vCPUs (AMD EPYC).", "Together these used 2.0 vCPU-hours."]}}